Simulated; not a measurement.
{"material": "amorphous Ta₆₁Mg₃₉ oxide", "family": "amorphous high-κ oxides", "design": {"base": "Ta", "second": "Mg", "second_percent": 39, "third": null, "third_percent": 0, "fourth": null, "fourth_percent": 0, "nitrogen": 0}, "nominal_atomic_percent": {"Mg": 13.38, "O": 65.69, "Ta": 20.93}, "method": "One cell of this glass, which learned potentials quenched from the melt and DFT then relaxed. One cell's values scatter about the glass's. Springs kept the hot anions from pairing. So fast a quench leaves more disorder than a real glass has, and the composition may really crystallise or unmix. VASP then calculated the cells in r²SCAN+rVV10 at one k-point, without spin. A cell counts as relaxed if no force is over 0.15 eV/Å. A learned potential proposes how the ions follow a strain or a field, and directions in which it slides are pinned. That can leave one cell's modulus a fifth too high. The moduli are Voigt's averages, an upper bound. Neighbours are counted within 1.32 times the cation's usual distance to its three nearest anions, and their means are over the cations. The mean bond length averages each kind of bond's median. The formation energy is from the elements' crystals and molecules, whose runs had their own cutoff and k-meshes, with no correction. The electrons' responses are plain r²SCAN's. The spectrum is of independent electrons on a finer mesh, with the empty bands raised by HSE06's shift. Tauc's line is fitted where α is 30,000 to 200,000 per cm, and no gap is given where it ends well below the cells' lowest transitions. The index is at 633 nm, from ε∞ in a finite field, with that spectrum's dispersion.", "check_against_measurements": {"summary": "Against measurements on dense films and bulk glasses of oxides and oxynitrides, this method's mean error, and its root-mean-square error in a change, were: density 1% low and 5% (45 cases); Young's modulus 18% low and 21% (29 cases); index 1% high and 3% (34 cases); dielectric constant κ 3% low and 37% (76 cases); Tauc gap 13% low and 23% (31 cases, and 1 with no value). Over amorphous materials of all sorts, they were 1% high and 2% for 50 bond lengths, and 1% high and 13% for 53 coordination numbers. No formation energy or thermal conductivity was compared.", "properties": {"density": {"bar": "met", "least_change_taken_as_resolved": "12%"}, "Young's modulus": {"bar": "missed, with an error in a change of 21% (23% among films), against a bar of 11% and 64% for predicting no change", "least_change_taken_as_resolved": "26%"}, "refractive index": {"bar": "missed, with an error in a change of 4.1% among films, against a bar of 3.5% and 19% for predicting no change", "least_change_taken_as_resolved": "7%"}, "dielectric constant κ": {"bar": "missed, with an error in a change of 37% (45% among films), against a bar of 15% and 90% for predicting no change", "least_change_taken_as_resolved": "57%"}, "Tauc gap": {"bar": "missed, with an error in a change of 23%, against a bar of 9% and 39% for predicting no change", "least_change_taken_as_resolved": "26%"}, "mean bond length": {"bar": "missed, with an error in a change of 2.7% among films, against a bar of 2% and 22% for predicting no change", "least_change_taken_as_resolved": "4%"}, "mean coordination number": {"bar": "missed, with an error in a change of 13% (15% among films), against a bar of 10% and 69% for predicting no change", "least_change_taken_as_resolved": "17%"}}}, "atoms_in_the_cell": {"Mg": 13, "O": 63, "Ta": 20}, "density_g_per_cm3": 7.006, "youngs_modulus_gpa": 101.966, "mean_coordination": 5.636, "mean_bond_length_angstrom": 2.011, "formation_energy_ev_per_atom": -3.048, "static_dielectric_constant": 16.21, "refractive_index": 2.011, "tauc_gap_ev": 4.779, "bulk_modulus_gpa": 100.728, "shear_modulus_gpa": 38.296, "electronic_dielectric_constant": 3.901, "hse06_gap_between_levels_at_gamma_ev": 4.851, "failures": [], "structure_from_the_learned_potential": {"cubic_cell_side_angstrom": 10.607, "positions_angstrom": {"Mg": [[5.075, 2.867, 9.289], [9.713, 0.404, 9.206], [7.025, 7.225, 1.993], [7.075, 6.871, 7.615], [8.243, 8.363, 9.898], [7.759, 2.809, 0.18], [10.374, 2.661, 2.157], [8.004, 1.68, 4.766], [1.931, 6.967, 8.733], [4.995, 1.655, 3.252], [4.735, 6.42, 5.386], [0.007, 10.364, 4.081], [9.372, 7.75, 3.843]], "O": [[4.229, 3.449, 2.81], [0.287, 1.918, 8.418], [1.054, 7.45, 7.126], [2.54, 2.356, 6.991], [9.272, 1.122, 3.099], [4.145, 5.961, 10.519], [9.621, 9.119, 5.274], [0.056, 10.039, 7.731], [4.338, 3.913, 7.795], [7.41, 8.27, 3.66], [5.736, 10.276, 3.238], [9.772, 9.566, 0.047], [1.601, 4.845, 8.494], [6.246, 7.625, 6.049], [4.861, 1.3, 8.008], [6.406, 2.555, 6.331], [5.993, 3.704, 0.201], [1.525, 8.992, 4.179], [8.753, 3.871, 1.675], [3.75, 3.9, 5.253], [8.55, 1.513, 6.852], [0.956, 2.658, 0.164], [0.1, 5.056, 0.084], [0.543, 1.136, 5.359], [8.49, 5.917, 3.215], [4.271, 1.156, 4.99], [2.593, 8.263, 1.67], [1.43, 4.406, 5.482], [7.172, 4.975, 7.462], [3.592, 3.023, 0.108], [0.259, 4.423, 3.313], [0.928, 7.764, 10.184], [6.942, 1.027, 1.188], [8.468, 6.742, 0.637], [3.452, 8.252, 8.979], [8.792, 7.71, 8.056], [7.04, 2.262, 8.778], [5.016, 9.815, 10.156], [8.548, 3.721, 4.966], [2.64, 5.023, 1.853], [5.277, 8.14, 1.457], [1.347, 10.58, 1.254], [7.859, 10.254, 8.784], [1.833, 2.445, 2.618], [9.301, 1.427, 0.329], [5.507, 9.7, 7.459], [6.711, 2.617, 3.508], [2.831, 6.155, 4.096], [4.12, 0.808, 1.578], [6.099, 5.171, 4.795], [8.95, 3.693, 9.292], [7.452, 9.235, 1.07], [3.474, 6.289, 6.904], [9.954, 4.114, 7.066], [6.009, 5.413, 2.131], [9.857, 9.333, 2.51], [9.807, 6.539, 5.452], [6.376, 7.435, 9.41], [4.426, 8.311, 4.383], [7.057, 10.582, 5.606], [2.653, 10.252, 7.042], [0.186, 7.06, 2.25], [2.809, 0.61, 9.654]], "Ta": [[8.099, 3.432, 7.462], [8.773, 0.06, 1.49], [6.898, 0.627, 7.566], [4.799, 7.687, 10.273], [5.694, 10.206, 1.348], [2.797, 7.928, 3.505], [0.242, 3.7, 9.33], [7.091, 4.466, 3.503], [2.793, 4.622, 6.97], [4.516, 4.427, 1.137], [6.247, 9.044, 4.825], [10.154, 4.771, 5.201], [1.222, 0.958, 7.006], [4.509, 2.397, 6.265], [2.415, 4.122, 3.444], [0.682, 8.667, 1.117], [10.13, 8.37, 6.92], [9.634, 5.628, 1.536], [2.444, 1.452, 0.724], [3.927, 10.103, 8.41]]}}, "structure_relaxed_by_dft": {"cubic_cell_side_angstrom": 10.542, "positions_angstrom": {"Mg": [[5.074, 2.885, 9.212], [9.613, 0.442, 9.138], [6.945, 7.249, 1.946], [7.001, 6.826, 7.621], [8.219, 8.292, 9.87], [7.724, 2.834, 0.159], [10.308, 2.605, 2.061], [8.022, 1.601, 4.759], [1.882, 6.91, 8.743], [4.974, 1.629, 3.259], [4.71, 6.376, 5.316], [0.079, 10.316, 3.984], [9.341, 7.719, 3.859]], "O": [[4.238, 3.43, 2.799], [0.225, 1.937, 8.36], [1.136, 7.523, 7.115], [2.464, 2.371, 6.973], [9.237, 1.103, 3.064], [4.094, 5.905, 10.431], [9.633, 9.116, 5.225], [0.006, 10.008, 7.68], [4.287, 3.896, 7.731], [7.383, 8.133, 3.656], [5.766, 10.227, 3.234], [9.707, 9.555, 0.04], [1.568, 4.882, 8.428], [6.204, 7.547, 6.028], [4.8, 1.288, 7.998], [6.328, 2.505, 6.293], [5.994, 3.737, 0.166], [1.575, 8.954, 4.001], [8.657, 3.863, 1.714], [3.68, 3.838, 5.199], [8.502, 1.494, 6.827], [0.969, 2.648, 0.111], [0.111, 4.988, 0.131], [0.516, 1.172, 5.272], [8.66, 5.717, 3.469], [4.197, 1.111, 4.957], [2.621, 8.213, 1.5], [1.365, 4.425, 5.394], [7.049, 4.939, 7.407], [3.615, 2.983, 0.116], [0.287, 4.364, 3.223], [0.792, 7.655, 10.139], [6.896, 1.035, 1.135], [8.5, 6.739, 0.821], [3.394, 8.187, 8.915], [8.744, 7.634, 8.038], [6.997, 2.249, 8.731], [4.961, 9.75, 10.081], [8.459, 3.636, 5.039], [2.641, 5.001, 1.819], [5.199, 8.109, 1.495], [1.307, 10.527, 1.287], [7.783, 10.169, 8.766], [1.84, 2.401, 2.565], [9.259, 1.481, 0.337], [5.434, 9.641, 7.364], [6.709, 2.546, 3.498], [2.879, 6.083, 4.049], [4.082, 0.794, 1.592], [6.045, 5.095, 4.75], [8.866, 3.74, 9.214], [7.389, 9.168, 1.064], [3.472, 6.262, 6.826], [9.882, 4.155, 7.01], [6.038, 5.408, 2.125], [9.76, 9.225, 2.472], [9.796, 6.574, 5.545], [6.344, 7.376, 9.431], [4.417, 8.243, 4.289], [7.056, 10.481, 5.591], [2.59, 10.195, 6.945], [0.317, 7.002, 2.344], [2.731, 0.583, 9.576]], "Ta": [[8.02, 3.422, 7.366], [8.701, 0.073, 1.461], [6.829, 0.599, 7.534], [4.722, 7.65, 10.232], [5.632, 10.155, 1.335], [2.816, 7.836, 3.351], [0.211, 3.711, 9.207], [7.085, 4.386, 3.489], [2.747, 4.614, 6.894], [4.523, 4.414, 1.131], [6.21, 8.964, 4.803], [10.021, 4.803, 5.101], [1.148, 0.954, 6.939], [4.429, 2.348, 6.249], [2.411, 4.095, 3.424], [0.669, 8.619, 1.124], [10.072, 8.292, 6.87], [9.685, 5.557, 1.624], [2.408, 1.473, 0.728], [3.833, 10.033, 8.341]]}}, "run_times": ["melt and quench on the learned potential PET-MAD-S 1.6 (with VASP's single points, to correct its pressure), 6 runs (96 to 103 atoms): 3,370 to 5,355 s each on 4 vCPUs (AMD EPYC, Intel Xeon).", "r²SCAN+rVV10 relaxation in VASP, 6 runs (96 to 103 atoms): 344 to 2,009 s each on 16 vCPUs (AMD EPYC, Intel Xeon).", "r²SCAN response to a field in VASP, 4 runs (96 to 103 atoms): 780 to 1,807 s each on 16 vCPUs (AMD EPYC, Intel Xeon).", "r²SCAN+rVV10 force constants in VASP, 4 runs (96 to 103 atoms): 432 to 883 s each on 16 vCPUs (AMD EPYC, Intel Xeon).", "r²SCAN+rVV10 elastic constants in VASP, 6 runs (96 to 103 atoms): 702 to 1,763 s each on 16 vCPUs (AMD EPYC, Intel Xeon).", "HSE06 levels in VASP, 4 runs (96 to 103 atoms): 175 to 391 s each on 16 vCPUs (AMD EPYC, Intel Xeon).", "r²SCAN optical spectrum in VASP, 4 runs (96 to 103 atoms): 365 to 618 s each on 16 vCPUs (AMD EPYC, Intel Xeon)."]}